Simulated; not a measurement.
{"step": "CH3CHO* → CH3CO* + H*", "face": "RuAl(110)", "about": "Part of a network of reactions for the thermal atomic layer deposition of RuAl on itself. The slab was cut from the crystal at rev-vdW-DF2's lattice (a = 2.993 Å), and is 6.3 Å thick, with its lowest 50% of atoms held and Al and Ru outermost. In rev-vdW-DF2 its surface energy is 42% above that of the lowest face that was tried, (100), at chemical potentials midway between those of the film's equilibria with its two neighbouring solids. In rev-vdW-DF2's tests of this slab with Cl, CO and an adatom, a finer k-mesh than the energies' moved an energy of adsorption by up to 0.007 eV (0.4%), a wider cell (where the site was the same) by 0.01 eV (0.6%), and more held layers by 0.05 eV (2.7%), where the percentages are of those energies' mean size. The clean slab has no moment in rev-vdW-DF2, but r²SCAN+rVV10 has a magnetic state that is 1 meV an atom lower, which isn't used.", "method": "Plane-wave PAW DFT in our DFT code. rev-vdW-DF2 made the structures and vibrations, from starts that learned potentials proposed, and r²SCAN+rVV10, optB88-vdW and RPBE are single points on those structures. optB88-vdW is close kin to rev-vdW-DF2, so their agreement shows little, and RPBE has no dispersion, so it binds large fragments too weakly. A star marks what is adsorbed. Each fragment is alone in its cell on a clean face, where a film that grows is crowded and rough. Energies are electronic, with no zero-point energy unless they say so. The slab is Al32Ru32, with its lowest 32 atoms held, in a cell of 1.01 nm² by 22.5 Å, with a dipole correction. Its k-mesh is 2×2 shifted for structures and 3×3 for energies, which are extrapolated from a Gaussian smearing of 0.2 eV. Each energy had a search for lower electronic states. rev-vdW-DF2's also tested for a magnet, and the other methods have spin only where it found one. Wavenumbers are with the slab held still, so by the reduced mass the stretch of a bond to one of its atoms is too low, by up to about half where that atom is much the lighter. Reactants and products are each at their lowest found, and apart, from runs that aren't among those timed here. Free molecules and solids were relaxed in rev-vdW-DF2 too, in cells and meshes of their own, and each method has one cutoff for them and the slab. Atoms count as bonded within 1.22 times the sum of their covalent radii plus 0.1 Å, and hollows of different stacking aren't told apart.", "search": "The learned potential PET-MAD began 18 scans and 40 guesses with the bonds half made, and refined the lowest, which it also tried at 24 other places. Another learned potential climbed from 32 copies of the lowest tops. DFT tried 1 of the lowest paths, and a lower one may exist. Moves between sites and conformers are taken to be faster than the step. One calculator jumped between all these structures, which is the likely cause of any warning on its trajectory's energy.", "known_errors": ["Against 15 barriers of small molecules on Ru, Rh, Ir and NiAl, derived from measurements (three are those of functionals that match molecular beams, one of them RPBE), the mean absolute error was 0.41 eV (46% of the mean size) in rev-vdW-DF2, 0.50 (55%) in r²SCAN+rVV10, 0.35 (39%) in optB88-vdW and 0.16 (18%) in RPBE. On average rev-vdW-DF2 put the 7 from the gas 0.56 eV (77%) too low, the 5 splittings on the surface 0.29 eV (31%) too low and the 3 recombinations 0.28 eV (22%) too high. In rev-vdW-DF2, 29 differences between them of over 0.2 eV (0.87 on average) were 58% off, and 86% had the right sign. So rev-vdW-DF2 missed our pass mark (0.2 eV and 25%, with differences under 50% off and 85% right in sign). RPBE met it. Trends between faces are barely tested. No measured case had a halogen, a precursor or a large ligand, or was on Mo or a silicide.", "A random 162 steps were searched again on PET-MAD alone, about three times as hard and from another seed. In rev-vdW-DF2 its top was over 0.1 eV lower (about 14% of a typical barrier) in 24, and that much higher in 11. Only 10 of the lower ones were converged saddles that lead to the products, and those were at most 0.5 eV lower.", "As a test of the program alone, VASP made r²SCAN+rVV10 single points on the same structures for 1099 steps of smaller fragments without spin. Its barriers differed from our DFT code's by a mean 0.004 eV (0.6% of their mean size), and by at most 0.03."], "outcome": "The top is a saddle that was converged on DFT's forces, with a negative curvature along its mode. DFT relaxations from its two sides gave the structures before and after it. Those could stop at 0.05 eV/Å, so either may be a shelf and no true minimum.", "top_above_the_reactants_eV": {"rev-vdW-DF2": 0.0, "r²SCAN+rVV10": 0.0, "optB88-vdW": 0.01, "RPBE": 0.01, "range": "0.01 eV, of values near zero (0.01 eV without RPBE)"}, "top_above_the_free_molecule_eV": {"rev-vdW-DF2": -1.54, "r²SCAN+rVV10": -1.81, "optB88-vdW": -1.46, "RPBE": -0.53, "range": "1.28 eV, 96% of their mean size (0.35 eV without RPBE)", "signs": "agree"}, "reaction_energy_eV": {"rev-vdW-DF2": -0.6, "r²SCAN+rVV10": -0.7, "optB88-vdW": -0.59, "RPBE": -0.59, "range": "0.11 eV, 18% of their mean size (0.11 eV without RPBE)", "signs": "agree"}, "rates": {"about": "By transition-state theory, at kT/h over the highest in free energy of the top and the two sides, with no tunnelling, diffusion or count of equivalent paths. Where two fragments meet, a constant is per site, and is to be multiplied by both coverages. The adsorbate's atoms vibrate harmonically on a rigid slab, with imaginary modes and those under 50 cm⁻¹ raised to that, which understates the entropy of what is loosely bound.", "°C": [200, 300, 400], "forward": {"rev-vdW-DF2_zero_point_change_to_the_top_eV": -0.05, "rev-vdW-DF2_prefactor_over_the_top_at_300_°C_per_s": "4.4e+12", "log10_rate_constant_per_s": {"rev-vdW-DF2": [13.0, 13.0, 13.0], "r²SCAN+rVV10": [13.0, 13.1, 13.0], "optB88-vdW": [13.0, 13.0, 12.9], "RPBE": [13.0, 13.0, 13.0], "range": [0.0, 0.1, 0.1], "range_without_RPBE": [0.0, 0.1, 0.1]}}, "backward": {"rev-vdW-DF2_zero_point_change_to_the_top_eV": 0.02, "rev-vdW-DF2_prefactor_over_the_top_at_300_°C_per_s": "3.9e+12", "log10_rate_constant_per_s": {"rev-vdW-DF2": [5.8, 7.1, 7.9], "r²SCAN+rVV10": [4.8, 6.3, 7.3], "optB88-vdW": [5.9, 7.1, 7.9], "RPBE": [6.0, 7.2, 8.0], "range": [1.2, 0.9, 0.7], "range_without_RPBE": [1.1, 0.8, 0.6]}}, "from_the_gas": {"about": "Of an ideal gas that is trapped at every collision, and then either leaves or takes this step, on 15 sites a nm².", "collisions_per_site_and_s_at_10_Pa": [12000.0, 11000.0, 10000.0], "log10_chance_per_collision": {"rev-vdW-DF2": [0.0, 0.0, 0.0], "r²SCAN+rVV10": [0.0, 0.0, 0.0], "optB88-vdW": [0.0, 0.0, 0.0], "RPBE": [-0.1, -0.4, -0.9], "range": [0.1, 0.4, 0.9], "range_without_RPBE": [0.0, 0.0, 0.0]}}}, "in_rev-vdW-DF2": {"apart": {"CH3CHO*": "C to 2 Ru; H to 1 Ru; O to 1 Al and 1 Ru", "CH3CO*": "C to 2 Ru; O to 1 Al and 1 Ru", "H*": "H to 2 Ru"}, "along_the_path": {"before": {"eV_against_the_top_on_the_structures_mesh": 0.0, "parting_C5–H6_Å": 1.27, "bonded": "C to 2 Ru; H to 1 Ru; O to 1 Al and 1 Ru"}, "top": {"eV_against_the_top_on_the_structures_mesh": 0.0, "parting_C5–H6_Å": 1.37, "bonded": "C to 2 Ru; H to 1 Ru; O to 1 Al and 1 Ru"}, "after": {"eV_against_the_top_on_the_structures_mesh": -0.64, "parting_C5–H6_Å": 2.89, "bonded": "C to 2 Ru; H to 2 Ru; O to 1 Al and 1 Ru"}}, "at_the_top": {"bonds_to_the_slab_Å": {"C5–Ru(s)": [2.12, 2.17], "H6–Ru(s)": [1.71], "O7–Al(s)": [1.9], "O7–Ru(s)": [2.26]}, "own_bonds_Å": {"C1–H2": 1.1, "C1–H3": 1.1, "C1–H4": 1.1, "C1–C5": 1.51, "C5–H6": 1.37, "C5–O7": 1.38}, "bader_charge_e": -0.86, "bader_charges_e": {"C1": 0.03, "H2": 0.03, "H3": 0.03, "H4": 0.02, "C5": 0.29, "H6": -0.04, "O7": -1.21}, "work_function_eV": {"clean": 4.91, "with_it": 4.59}, "d_band_centre_of_the_bonded_atoms_when_clean_eV": -0.83, "largest_move_of_a_slab_atom_Å": 0.19, "wavenumbers_cm-1": "237i 143 180 217 232 277 373 499 684 762 892 989 1067 1130 1343 1411 1418 1763 2927 2989 3040", "structure_Å": "C1 0.00 0.00 2.95; H2 -0.72 -0.82 3.12; H3 0.71 0.01 3.79; H4 -0.53 0.96 2.93; C5 0.75 -0.24 1.66; H6 1.74 0.71 1.69; O7 1.33 -1.48 1.61; Ru(s) -0.32 -1.28 0.08; Ru(s) 1.29 1.06 0.07; Al(s) 2.41 -1.50 0.04"}}, "notes": ["No barrier was sought between the gas and its adsorbed state."], "run_times": ["a search for a fragment's poses with the learned potential PET-MAD (71 atoms): 497 s on 16 vCPUs (Intel Xeon).", "a search for a step's saddles with the learned potential PET-MAD (71 atoms): 1,284 s on 16 vCPUs (AMD EPYC).", "rev-vdW-DF2 search for a saddle and its ends in our DFT code, with the learned potential PET-MAD choosing the steps (71 atoms): 502 s on 16 vCPUs (Intel Xeon).", "rev-vdW-DF2 relaxation of a slab in our DFT code (64 atoms): 22 s on 16 vCPUs (AMD EPYC).", "rev-vdW-DF2 single point on a slab in our DFT code, with a search for lower electronic states, 3 runs (64 to 71 atoms): 40 to 566 s each on 16 vCPUs (Intel Xeon).", "r²SCAN+rVV10 single point on a slab in our DFT code, with a search for lower electronic states, 2 runs (64 to 71 atoms): 60 to 133 s each on 16 vCPUs (AMD EPYC).", "optB88-vdW single point on a slab in our DFT code, with a search for lower electronic states, 2 runs (64 to 71 atoms): 61 to 71 s each on 16 vCPUs (Intel Xeon).", "RPBE single point on a slab in our DFT code, with a search for lower electronic states, 2 runs (64 to 71 atoms): 22 to 48 s each on 16 vCPUs (Intel Xeon).", "searches for saddles and their ends with a learned potential, and not DFT (71 atoms): 9 s on one shared H100.", "rev-vdW-DF2 force constants of an adsorbate by finite differences in our DFT code, 2 runs (71 atoms): 196 to 680 s each on 16 vCPUs (AMD EPYC, Intel Xeon)."]}